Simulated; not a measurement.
{"formula": "Hf6MnSb2", "space_group": "P-62m", "property": "magnetic moments under pressure", "method": {"name": "r²SCAN, from cells of slightly less and more volume with the shape and atoms relaxed, at 0 K", "program": "dft", "known_error": "In our tests of r²SCAN on three strongly magnetic metals, the net moment's fall with pressure was within 12% of the measured one in two of them, but three times too small in YFe₂, and in 29 crystals whose d ln m/d ln V was 1 or more, another meta-GGA found no magnetic order in half, and typically differed by a factor of two in the rest."}, "notes": ["The values leave out spin–orbit coupling.", "The remaining notes are on the crystal's structure and ground state.", "r²SCAN can give a metal moments that are too large, or that the real one lacks, and can choose the wrong order."], "structure": {"cell": {"a": 7.664, "c": 3.696}, "sites": [["Hf", "3f", 0.3961, 0, 0], ["Hf", "3g", 0.7583, 0, 0.5], ["Mn", "1a", 0, 0, 0], ["Sb", "2d", "1/3", "2/3", 0.5]], "relaxed_in": "r²SCAN", "starting_structure": "a calculated one from the Open Quantum Materials Database"}, "values": {"log_moment_slope_with_log_volume": 1.97, "hydrostatic_bulk_modulus_GPa": 116}, "ground_state": {"method": "r²SCAN", "program": "dft", "energy_above_hull_meV_per_atom": 0, "magnetic_order": "antiferromagnetic"}, "notes_on_the_results": {"notes": ["With 2% less and more volume (steps of 0.02 in ln V), and the shape and atoms relaxed, in the same magnetic order, the pressure changes by +2.43 and −2.23 GPa, which is a bulk modulus of 116 GPa. Each 1% of volume changes a by 0.24% and c by 0.53%.", "The integral of the spin density's size, which is 0.44 μB per atom, changes by −4.09% when squeezed and by +3.78% when stretched, so d ln m/d ln V is 1.97."]}, "run_times": {"this_property": ["r²SCAN relaxation in a fixed cell, 6 runs (18 atoms, 240 k-points, spin-polarised): from 2.5 min (3 steps) to 3.6 min (4 steps) on 16 vCPUs (Intel Xeon), summing to 18 min."]}}